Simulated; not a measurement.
{"formula": "HfIr3B4", "space_group": "P6_3/m", "property": "orbital make-up of the electronic states", "method": {"name": "r²SCAN, with Löwdin's projections of the states", "program": "our DFT code", "known_error": "In our tests on 61 crystals, our DFT code and VASP agreed within 0.05 eV on a centre and 1 point on a share nine times in ten, but another choice of orbitals often changes a share by 10 to 60% of itself, and typically moves a centre by 0.1 eV, or by 0.3 for an early metal's d and 0.7 for a metal's p."}, "notes": ["Our DFT code projects the states on free atoms' orbitals, made orthogonal by Löwdin's method, and our own script averages over energy, so counts and shares are approximate.", "A shell's centre is the mean energy of the middle 80% of its filled states, over all its element's atoms, and its marks are the means around their 10% and 90% points. Its count includes its share of the bonds, so a formally empty shell has one too.", "Energies are from the Fermi level, and states are counted down to −12 eV, or −17 for Hf 5d and B 2p. A shell may have gaps between its marks, so its centre is a mean and needn't be a level. Weight in a distant band can pull a mark far out, and the centre too.", "Densities of states are of both spins, and are converged to about 5%, except beside narrow peaks and in dips. Those at the Fermi level are averaged over about 0.1 eV, so beside a steep edge they take in its tail.", "The rest of the states lies in shells that aren't named, such as most elements' outer s, or in no orbital, as between the atoms. Most metals' empty p shells aren't projected on, so their neighbours' counts and shares take in part of that weight.", "These states are calculated without spin–orbit coupling, which would split Hf 5d and Ir 5d."], "values": {"filled_shells": {"Hf 5d": {"electrons_per_atom": 3.0, "centre_eV": -4.84, "lower_mark_eV": -10.1, "upper_mark_eV": -1.4}, "Ir 5d": {"electrons_per_atom": 7.7, "centre_eV": -4.66, "lower_mark_eV": -8.1, "upper_mark_eV": -2.1}, "B 2p": {"electrons_per_atom": 2.5, "centre_eV": -5.89, "lower_mark_eV": -9.9, "upper_mark_eV": -2.1}}, "states_at_the_fermi_level_per_eV_per_atom": 0.29, "mean_states_per_eV_per_atom_in_ranges_from_the_fermi_level": {"−1.5 to 0 eV": 0.18, "−0.3 to 0 eV": 0.21, "0 to 0.3 eV": 0.3, "0 to 1.5 eV": 0.43}, "shares_at_the_fermi_level_percent": {"Ir 5d": 41, "B 2p": 29, "Hf 5d": 19, "the rest": 11}, "states_at_the_fermi_level_per_eV_per_atom_of_its_element": {"Hf 5d": 0.45, "Ir 5d": 0.32, "B 2p": 0.17}}, "structure": {"cell": {"a": 7.577, "c": 3.509}, "sites": [["Hf", "2c", "1/3", "2/3", 0.25], ["Ir", "6h", 0.3325, 0.0762, 0.25], ["B", "2b", 0, 0, 0], ["B", "6h", 0.4483, 0.3976, 0.25]], "relaxed_in": "r²SCAN", "starting_structure": "a calculated one from the Materials Project"}, "ground_state": {"method": "r²SCAN", "program": "our DFT code", "energy_above_hull_meV_per_atom": 20, "magnetic_order": "none"}, "notes_on_the_results": {"notes": ["Within 1.5 eV of the Fermi level the density of states, per eV and atom and averaged over about 0.1 eV, is highest (0.63) at +1.10 eV. Within 1.5 eV of the Fermi level it is lowest (0.13) at −0.45 eV."]}, "run_times": {"this_property": ["Our DFT code, r²SCAN single point with density of states (16 atoms, 360 k-points, 1,900-point k-mesh for the density of states): 21 s on 16 vCPUs (AMD EPYC)."]}}